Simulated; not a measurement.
{"formula": "SrMgSn", "space_group": "Pnma", "property": "vacancy", "of": {"defect": "Sn vacancy", "charge": 0}, "method": {"name": "r²SCAN supercell, relaxed in a fixed cell", "program": "dft", "known_error": "In 25 pure metals the vacancy's energy was 0.3 eV from the measured one on average and up to 1.1 eV off; no alloy or metallic compound was checked, and of magnetic compounds only two oxides, whose O vacancies were 0.3 and 0.9 eV too high."}, "notes": ["It is in a supercell of 72 atoms that repeats every 12.1 Å.", "In the compound the chemical potential of Sn is at most its element's, and wherever it is lower, the vacancy costs less by as much.", "The values leave out spin–orbit coupling."], "caution": "Some of these results are doubtful; see the notes after them.", "structure": {"cell": {"a": 8.209, "b": 4.888, "c": 8.856}, "sites": [["Sr", "4c", 0.0109, 0.25, 0.1895], ["Mg", "4c", 0.1474, 0.25, 0.5678], ["Sn", "4c", 0.2788, 0.25, 0.8931]], "relaxed_in": "r²SCAN", "starting_structure": "a measured one from the Crystallography Open Database"}, "values": {"formation_energy_with_its_atom_put_in_its_element_eV": 3.16, "the_same_with_no_atom_moved_eV": 3.23, "element_as": "grey Sn (space group Fd-3m)", "change_of_net_moment_muB": null}, "ground_state": {"method": "r²SCAN", "program": "dft", "energy_above_hull_meV_per_atom": 0, "magnetic_order": "none"}, "notes_on_the_results": {"notes": ["Relaxing moves the nearest atoms: 4 Mg by between 0.05 Å inwards and 0.06 Å outwards; 5 Sr by between 0.06 Å inwards and 0.05 Å outwards.", "A learned potential (PET-OMat) gave DFT its first guess, and found no other low minimum by pushing the atoms around this vacancy.", "It came out with a moment of 1.6 μB, which isn't settled, since r²SCAN gives false moments to some non-magnetic metals.", "The remaining notes are on the crystal's structure and ground state.", "The ground state's bands, in r²SCAN, touch or overlap only slightly, and that functional can close a real gap."]}, "run_times": {"this_property": ["The learned potential PET-OMat, relaxations of a supercell with a vacancy (71 atoms, 1 defect position): 27 s on 16 vCPUs (AMD EPYC).", "r²SCAN relaxation in a fixed cell, 3 runs (4 k-points): from 23 s (72 atoms, 4 steps) to 91 s (71 atoms, spin-polarised, 5 steps) on 16 vCPUs (AMD EPYC), summing to 2.5 min.", "r²SCAN single point, 4 runs (71 atoms, spin-polarised): from 64 s (4 k-points) to 4.5 min (3×3×3 k-mesh) on 16 vCPUs, summing to 9.2 min.", "r²SCAN single point, 2 runs (12 atoms): 9 s (24 k-points) and 18 s (162 k-points) on 4 vCPUs (AMD EPYC).", "Together these used 3.3 vCPU-hours.", "Its runs, timed or not, include those on the perfect crystal, but not any shared ones behind its element's energy."]}}